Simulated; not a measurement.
{"property": "XPS core-level shifts at a defect", "host": "β-Ga₂O₃", "formula": "Ga2O3", "space_group": "C2/m", "defect": "Ca on a site of Ga next to Ti on a site of Ga", "symbol": "Ca_Ga–Ti_Ga(0)", "charge": 0, "series": ["Core-level shifts of Ca in β-Ga₂O₃", "Core-level shifts of Ti in β-Ga₂O₃", "Core-level shifts of the host's atoms around a guest on a site of Ga next to Ti on a site of Ga in β-Ga₂O₃"], "method": "Every value is calculated by DFT, and not measured, in the plane-wave PAW program VASP 6.6.1. The cell has 170 sites, on a lattice from r²SCAN in our DFT code, with one mean-value k-point, a cutoff of 410 eV, a finer grid for the density than usual and the PAW files Ca_sv, Ga_d_GW, O and Ti_sv. The start is the lowest state of this charge in an earlier search of many sites, shapes and spins, in r²SCAN and HSE06. Its relaxation is in the meta-GGA r²SCAN, as a closed shell. That state's bonds, charges and core levels are used to choose at most three atoms, within 5.5 Å of the defect. On that structure, r²SCAN, the screened hybrid HSE06 and the GGA PBEsol give each one's binding energy as the difference of two total energies (ΔSCF), without and with a whole core hole. Its electron leaves the cell, the valence electrons relax, and the atoms and the other core electrons are held. The hole has no spin, and there is no spin–orbit coupling. Such an energy holds a constant of the PAW file, so only its shift is given, from a reference in the same supercell. Our own code aligns each cell with the perfect one by its far atoms' core levels, and takes out the potential of a charged defect's images, as Kumagai and Oba's point charges (Phys. Rev. B 89, 195205) in the crystal's calculated static permittivity. Bader charges are from critic2, with the smooth valence density summed in the whole density's basins, so they can differ from all-electron ones. The warm-ups start from neutral atoms' density, which in a charged cell draws a harmless warning from VASP's mixer (BRMIX).", "definitions": "A positive shift is to a higher binding energy. It's that between two peaks of one sample, with one Fermi level, in the limit of few defects. A defect that moves the Fermi level also moves all the peaks together, which isn't counted. A charged defect's own potential is counted, with no screening by free carriers or by a nearby defect of the other sign. The initial-state part is from the Kohn–Sham core level in the ground state, and the screening part is the rest, which is negative where the electrons screen the hole better than at the reference. The final state is the one that an SCF with a closed shell reached, and there are no satellites, widths or intensities. Few atoms lie beside a dilute defect, so a shift doesn't show that its peak could be seen. A small v is a vacancy.", "lab_check": "This method missed its lab check, whose mark was a mean miss of 25%. On 36 shifts of a host's atom with one or two known bonds changed, r²SCAN's mean miss was 0.63 eV, or 56% of the measured shifts' mean size (59% in HSE06 and 52% in PBEsol). Of the 34 that were measured at 0.3 eV or more, it gave 33 the right sign and 1 almost no shift, but it gave the smaller shift of Si–H in silicon the wrong sign. All are lines of O, C, Si, Ge or As, so no metal's line was checked, and none was measured at a lone defect in a bulk crystal. They are of the same bond at a surface, at an interface or in a film, where its strain, screening and charge differ. Our shift was too large in 13 of the 14 where our defect was charged (mostly O–H), and too small in 15 of the 22 where it was neutral. On 6 shifts between two forms of a guest, mostly in heavily doped or implanted samples, r²SCAN's mean miss was 2.55 eV (89%), with every sign right. Most of that miss is from two shifts in SiO₂ between forms of opposite charge, which it made about 2.5 times too large.", "known_error": "In our tests in r²SCAN, a cell about twice as large moved 35 shifts at 16 charged defects by a mean 0.02 eV (1.5% of their mean size) and at most 0.08, and 12 shifts at 6 neutral ones by a mean 0.04 eV (6%) and at most 0.15, at a deep defect in silicon. A cutoff of 600 eV with harder PAW files for the light elements moved 20 shifts by a mean 0.01 eV (0.7%). Like atoms' core levels in the perfect cells differ by up to 0.04 eV, and mostly by under 0.01, so a shift of under 0.1 eV means little. Searching 61 defects again, with three times the random moves, found a lower state at 7 of their 183 stable charges (4%).", "lines": [{"line": "Ca 2p", "atom": "Ca1", "which": "the defect's own Ca", "neighbours_in_r²SCAN": "6 O at 2.15 to 2.35 Å", "Bader_charge_in_r²SCAN_e": 1.55, "against": "the line of Ca_Ga(-1) in the same crystal", "shift_eV": {"r²SCAN": 0.58, "HSE06": 0.59, "PBEsol": 0.56}, "agreement_between_methods": "The three methods agree on the sign. They span 0.03 eV, or 5% of their mean size.", "parts_in_r²SCAN_eV": {"initial_state": 0.6, "screening": -0.02}, "alignment_and_images_included_in_r²SCAN_eV": 0.33, "reference_sites_in_r²SCAN": [{"neighbours": "6 O at 2.16 to 2.32 Å", "Bader_charge_e": 1.55}]}, {"line": "Ti 2p", "atom": "Ti2", "which": "the defect's own Ti", "neighbours_in_r²SCAN": "6 O at 1.81 to 2.11 Å", "Bader_charge_in_r²SCAN_e": 2.33, "against": "the line of Ti_Ga(+1) in the same crystal", "note": "With the hole in the reference the lowest empty level lies only 0.13 eV in PBEsol above the highest filled one, at this k-point. So some charge may have fallen towards that hole, or another final state may lie close by, and this shift is less sure.", "shift_eV": {"r²SCAN": -0.56, "PBEsol": -0.54}, "no_value": {"HSE06": "A run crashed, or passed its limit of time or memory."}, "agreement_between_methods": "The two methods agree on the sign. They span 0.02 eV, or 4% of their mean size.", "parts_in_r²SCAN_eV": {"initial_state": -0.66, "screening": 0.1}, "alignment_and_images_included_in_r²SCAN_eV": -0.28, "reference_sites_in_r²SCAN": [{"neighbours": "6 O at 1.88 to 2.10 Å", "Bader_charge_e": 2.35}]}, {"line": "O 1s", "atom": "O3", "which": "the O whose bonds the defect changes most, or one of several such, which is on or near a site of its own, 1.8 Å from the nearest part of the defect", "neighbours_in_r²SCAN": "1 Ti at 1.81 Å, 1 Ga at 1.85 Å and 1 Ca at 2.26 Å", "Bader_charge_in_r²SCAN_e": -1.21, "against": "the line of O on the same kind of site in the perfect crystal", "shift_eV": {"r²SCAN": 0.06, "HSE06": 0.1, "PBEsol": 0.04}, "shift_from_the_mean_line_of_all_its_sites_eV": {"r²SCAN": -0.16, "HSE06": -0.13, "PBEsol": -0.17}, "agreement_between_methods": "The three methods agree that it's within 0.1 eV of zero. They span 0.06 eV.", "parts_in_r²SCAN_eV": {"initial_state": 0.32, "screening": -0.26}, "alignment_and_images_included_in_r²SCAN_eV": 0.04, "reference_sites_in_r²SCAN": [{"share": 0.33, "neighbours": "4 Ga at 1.87 to 2.08 Å", "Bader_charge_e": -1.31, "shift_from_the_mean_eV": 0.1}, {"share": 0.33, "neighbours": "3 Ga at 1.84 to 1.94 Å", "Bader_charge_e": -1.3, "shift_from_the_mean_eV": 0.12}, {"is_this_atom's": true, "share": 0.33, "neighbours": "3 Ga at 1.84 to 1.94 Å", "Bader_charge_e": -1.3, "shift_from_the_mean_eV": -0.22}]}], "structure_in_r²SCAN": {"shape": "One Ca lies on a 6-fold site of Ga, with 6 O at 2.15 to 2.35 Å. One Ti lies on a 6-fold site of Ga, with 6 O at 1.81 to 2.11 Å. Those two atoms are 3.11 Å apart. The site of Ga that holds Ca is of kind 2 of 2, which has 6 O at 1.94 to 2.07 Å in the perfect crystal. The site of Ga that holds Ti is of kind 2 of 2, which has 6 O at 1.94 to 2.07 Å in the perfect crystal.", "largest_force_eV_per_Å": 0.03, "triplet_above_the_closed_shell_at_this_structure_and_k_point_eV": 3.64, "nearest_and_most_shifted_atoms": {"columns": "atom, x, y and z (Å from the defect's middle), Bader charge (e), and initial-state shift (eV; Ca 2p, Ga 2p, O 1s and Ti 2p) from its own site in the perfect crystal, or for one of the defect's own atoms from its reference", "rows": ["Ca1 -0.002 -1.554 -0.027 +1.55 +0.60", "Ti2 0.002 1.554 0.027 +2.33 -0.66", "O3 0.409 0.315 -1.233 -1.21 +0.32", "O4 0.316 3.090 -1.091 -1.25 +0.45", "O5 -1.921 1.526 -0.276 -1.27 +0.43", "O6 -0.129 0.212 1.512 -1.30 -0.15", "O7 1.924 1.574 0.725 -1.30 +0.08", "O8 -0.152 3.095 1.463 -1.31 +0.06", "O9 -2.131 -1.502 -0.333 -1.32 -0.85", "O10 0.517 -3.310 -1.217 -1.32 -0.82", "O11 2.070 -1.491 0.867 -1.33 -0.52", "O12 -0.117 -3.208 1.543 -1.32 -0.52", "Ga13 0.023 -4.608 0.072 +2.00 -0.25", "Ga14 -0.002 4.628 0.097 +2.00 +0.11", "Ga15 1.759 3.064 2.154 +2.00 +0.07", "Ga16 1.748 -3.048 2.173 +2.00 -0.13", "O17 -1.074 -1.527 -3.075 -1.30 +0.31"]}, "references": {"Ca_Ga(-1)": "One Ca lies on a 6-fold site of Ga, with 6 O at 2.16 to 2.32 Å. The site of Ga that holds Ca is of kind 2 of 2, which has 6 O at 1.94 to 2.07 Å in the perfect crystal.", "Ti_Ga(+1)": "One Ti lies on a 6-fold site of Ga, with 6 O at 1.88 to 2.10 Å. The site of Ga that holds Ti is of kind 2 of 2, which has 6 O at 1.94 to 2.08 Å in the perfect crystal."}, "primitive_cell_Å": ["0.0000 3.0398 0.0000", "-1.3888 0.0000 5.6410", "6.1283 -1.5199 0.0022"], "supercell_matrix": [[-2, -2, -1], [-4, 1, 0], [1, -1, -2]], "nearest_image_Å": 12.6}, "run_times": ["r²SCAN relaxation in VASP, with core levels and a triplet's single point, 3 runs (170 atoms): 1,870 to 2,406 s each on 16 vCPUs (AMD EPYC).", "r²SCAN relaxation of the perfect cell in VASP, with core levels (170 atoms): 1,010 s on 16 vCPUs (AMD EPYC).", "r²SCAN single point in VASP, and its Bader charges in critic2, 4 runs (170 atoms): 614 to 809 s each on 16 vCPUs (AMD EPYC).", "r²SCAN single points without a core hole and with each, in VASP, from a semilocal warm-up, 4 runs (170 atoms): 704 to 3,019 s each on 16 vCPUs (AMD EPYC, Intel Xeon).", "HSE06 single point without a core hole, in VASP, from a semilocal warm-up, 4 runs (170 atoms): 2,408 to 4,319 s each on 16 vCPUs (AMD EPYC, Intel Xeon).", "HSE06 single point with a core hole, in VASP, from a semilocal warm-up, 6 runs (170 atoms): 1,899 to 2,855 s each on 16 vCPUs (AMD EPYC, Intel Xeon).", "PBEsol single points without a core hole and with each, in VASP, from a semilocal warm-up, 4 runs (170 atoms): 655 to 2,406 s each on 16 vCPUs (AMD EPYC, Intel Xeon).", "PBEsol single point without a core hole, in VASP, from a semilocal warm-up (170 atoms): 371 s on 16 vCPUs (AMD EPYC).", "HSE06 single point in VASP, with no result as it passed its time limit: 25,204 s on 16 vCPUs (AMD EPYC)."]}